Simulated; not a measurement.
{"material": "amorphous SiO₂/largely crystalline HfO₂ with an oxide layer of 50% Ga and 50% Tc", "family": "dipole layers between amorphous silica and largely crystalline hafnia", "design": {"dopant": "Ga", "codopant": "Tc", "share": 50}, "added_cations_1e14_per_cm2": {"Ga": 3.63, "Tc": 3.63}, "method": "Learned potentials made this structure. NEP89 quenched the two films, and PET-MAD relaxed them, and then, with every mass set to 25 u, melted the middle of the stack at 5000 K, held it at 3200 K for 4.5 ps, cooled it to 1400 K in 9 ps and then to 100 K, and relaxed it. r²SCAN at 500 eV (PAW, Γ point, dipole correction) then relaxed it for up to 12 steps, towards 0.12 eV/Å. Atoms tagged 0 stayed where the potentials put them, and those tagged 2 moved as one body. The undoped stacks' and crystalline oxides' values were calculated beforehand in the DFT code, with the same PAW files. A threshold shift is the vacuum step of a blank, which is the same stack with a layer of HfO₂, less this stack's. In trials with Tc alone, no chain of bonds joined the silica to the hafnia in 8 of 11 cells. The shift of such a cell is that of two separate faces with the oxide between them, and not of a bonded gate stack.", "check_against_measurements": "This method missed its check: for six elements, differences between mean shifts were 0.32 V off, where 0.25 was allowed and predicting no change gives 0.44. That supports a large change's direction, and not its size. The other quantities are unchecked. No measured shift was compared for Ga. No measured shift was compared for Tc.", "limits": "There is no silicon channel, gate metal or fixed charge, and the layer was put at the interface by hand. The potentials have no explicit long-range electrostatics. PET-MAD's energies favour large dipoles more than r²SCAN's do, so it probably exaggerates differences between layers. The slab's free faces can set its gap. The melt's height is fixed by an assumed volume for each oxide, which the added thickness mostly repeats.", "note": "This is one small glass. Its step scatters from glass to glass by 0.6 to 1.2 V, depending on the layer, so only the mean of many is a prediction. A state's shares are as the DFT code divides it among the atoms, and another division would give other shares.", "zero_of_the_shifts": "The blank only adds HfO₂ to HfO₂, which should shift nothing, yet its vacuum step lies 0.26 ± 0.05 V from that of the stack with no layer, for an unknown cause. So the zero of these shifts is unsure by about that much, and those from the blank were mostly more negative than the measured ones. This layer's mean shift is negative from the blank and positive from the stack with no layer, so the calculation doesn't show which way it moves a threshold.", "threshold_shift_of_all_cells_V": {"mean": -0.066, "standard_error": 0.079, "cells": 108, "mean_from_the_stack_with_no_layer": 0.228}, "left_out_of_the_mean_because": "the gap was under 0.2 eV", "r2SCAN": {"vacuum_step_hafnia_less_silica_eV": 0.195, "slab_gap_eV": 0.058, "highest_filled_state_shares": {"O": 0.95, "Si": 0.0, "Hf": 0.04, "Tc": 0.0, "Ga": 0.01}, "lowest_empty_state_shares": {"O": 0.5, "Si": 0.01, "Hf": 0.01, "Tc": 0.48, "Ga": 0.01}, "threshold_shift_V": -2.123, "largest_force_left_eV_per_angstrom": 0.893, "dopants": {"Ga": {"effective_coordination_number": 4.37, "oxygen_bond_angstrom": 1.903, "share_of_its_oxygens_on_Si": 0.39, "share_of_its_oxygens_on_Hf": 0.56}, "Tc": {"effective_coordination_number": 3.84, "oxygen_bond_angstrom": 1.722, "share_of_its_oxygens_on_Si": 0.19, "share_of_its_oxygens_on_Hf": 0.31}}, "Si_O_Si_bridges": 43, "oxygens_on_one_Si": 10, "O_O_bonds": 0}, "structure_from_the_learned_potentials": {"cell_angstrom": [10.5, 10.5, 30.0], "elements": "O O O O Si O O Si Si Si O O Si O O O O Si Si O O O O O Si Si O Si O O O O O Si Si Si O Si Si Si Si O O O O O O Si O O O O O O O O O O Si Si Si O O Si O O Si O O O Si O O O O O Hf O O Hf O O O O Hf O O O O O O O Hf O Hf O Hf O O Hf O O Hf Hf Hf Hf O Hf Hf O O Hf O O Hf O O O O O O Hf Hf O Hf O O O O O Hf Hf Hf O O Hf O Hf O O Hf O O O O Tc O O O O O Ga Tc O Tc Ga Ga O O Ga O O O O O O O O Tc O O O", "tags": "1011010000011000100100010110010101111111100011011001010111101110100100012111122221221221111122111222111211122112121221212111211212122222122112221111111111111111111111111111", "positions_angstrom": [[1.8, 6.01, 10.239], [8.428, 9.501, 7.189], [1.171, 2.749, 9.4], [10.229, 6.577, 12.398], [6.46, 1.243, 5.712], [7.539, 6.493, 11.39], [7.334, 5.438, 5.429], [0.918, 10.482, 6.226], [5.293, 10.36, 7.957], [8.407, 6.592, 5.888], [3.147, 2.494, 5.795], [8.473, 5.838, 19.323], [7.534, 8.067, 11.055], [2.041, 4.934, 5.766], [6.105, 4.55, 7.679], [6.341, 0.931, 7.305], [4.995, 10.104, 9.549], [0.314, 2.493, 8.039], [7.405, 8.448, 7.884], [1.681, 10.161, 10.103], [0.814, 1.424, 6.949], [8.409, 8.034, 5.057], [5.873, 8.886, 7.496], [4.437, 5.134, 9.937], [0.693, 5.272, 6.633], [4.722, 9.044, 10.769], [7.498, 1.198, 10.121], [3.574, 0.929, 5.841], [9.287, 2.164, 8.432], [5.448, 2.803, 9.471], [3.861, 0.274, 7.316], [3.623, 9.68, 11.786], [2.281, 0.068, 5.328], [0.586, 9.512, 9.046], [2.255, 2.049, 13.197], [10.075, 8.18, 12.674], [3.798, 2.204, 13.634], [0.515, 6.471, 9.274], [9.063, 1.211, 9.745], [5.35, 2.479, 13.369], [2.019, 9.91, 11.699], [7.872, 6.982, 7.38], [10.147, 10.115, 5.278], [5.003, 0.852, 5.042], [6.112, 8.732, 11.541], [0.305, 8.024, 9.552], [0.218, 3.897, 7.298], [6.631, 2.519, 10.562], [1.979, 2.863, 11.824], [9.927, 5.966, 5.862], [1.153, 6.205, 7.861], [3.998, 7.623, 10.345], [7.592, 0.254, 5.052], [1.038, 8.749, 12.232], [3.555, 4.084, 7.806], [7.622, 3.733, 10.821], [3.035, 5.748, 12.252], [5.828, 2.071, 11.917], [0.613, 2.866, 10.925], [6.264, 4.364, 6.047], [3.434, 6.147, 10.697], [9.72, 10.312, 9.331], [9.69, 5.65, 9.498], [4.898, 4.13, 8.72], [9.948, 1.75, 11.032], [6.743, 2.852, 5.598], [3.355, 4.049, 6.18], [10.462, 4.238, 11.552], [0.94, 9.397, 7.43], [4.732, 4.597, 5.492], [8.635, 9.6, 5.58], [7.586, 8.432, 9.477], [4.599, 9.441, 23.142], [8.272, 0.919, 16.476], [0.686, 4.13, 21.085], [5.989, 4.317, 21.315], [9.669, 4.113, 19.724], [7.368, 0.695, 24.902], [2.07, 9.439, 22.936], [0.828, 2.441, 24.524], [7.368, 7.697, 24.914], [0.163, 2.367, 19.365], [7.368, 4.19, 24.908], [4.925, 4.195, 24.95], [7.053, 9.908, 17.624], [4.925, 7.689, 24.953], [4.604, 2.443, 23.137], [5.723, 4.06, 13.628], [8.402, 0.707, 21.369], [5.723, 5.887, 19.342], [3.186, 4.093, 21.267], [3.259, 7.665, 21.283], [6.073, 2.442, 24.531], [9.847, 9.441, 23.145], [4.374, 0.949, 19.314], [3.285, 5.865, 19.441], [6.874, 2.498, 20.847], [4.926, 0.694, 24.953], [7.319, 5.95, 22.953], [6.072, 9.441, 24.534], [6.207, 1.643, 14.495], [5.95, 7.735, 21.195], [9.82, 7.404, 19.377], [0.823, 5.942, 24.527], [1.759, 2.294, 20.733], [1.985, 9.389, 20.793], [0.456, 5.754, 19.189], [3.485, 7.692, 23.422], [6.068, 5.942, 24.534], [8.486, 4.222, 21.344], [5.295, 2.796, 19.499], [8.732, 7.693, 23.435], [8.526, 10.006, 19.111], [7.318, 9.443, 22.949], [8.682, 7.622, 15.663], [4.602, 5.944, 23.134], [10.18, 4.195, 24.955], [5.947, 0.581, 20.649], [2.121, 7.695, 24.9], [2.637, 10.168, 16.68], [9.848, 5.945, 23.141], [1.83, 5.852, 20.801], [7.178, 9.423, 20.809], [3.175, 0.707, 21.29], [3.488, 4.193, 23.419], [5.525, 0.572, 17.676], [2.815, 2.131, 19.1], [2.075, 2.444, 22.936], [9.381, 7.732, 17.419], [2.122, 4.189, 24.893], [4.57, 7.56, 19.644], [3.49, 0.692, 23.419], [8.736, 4.194, 23.434], [10.181, 0.693, 24.953], [9.851, 2.445, 23.141], [0.827, 9.439, 24.526], [8.54, 7.782, 21.076], [8.738, 0.693, 23.431], [2.121, 0.69, 24.89], [0.737, 7.688, 20.889], [7.1, 5.981, 20.836], [2.072, 5.948, 22.94], [10.179, 7.69, 24.958], [7.324, 2.448, 22.947], [3.84, 7.752, 17.506], [0.848, 3.921, 15.683], [1.517, 7.784, 16.12], [4.906, 5.458, 15.968], [0.638, 0.372, 20.696], [3.514, 9.477, 19.383], [9.745, 8.44, 14.228], [4.569, 4.442, 19.999], [2.344, 8.636, 17.314], [7.237, 3.516, 16.343], [5.843, 5.61, 14.602], [9.497, 0.977, 19.85], [1.199, 5.586, 12.083], [5.249, 6.882, 13.716], [7.512, 6.001, 15.054], [8.71, 5.177, 10.938], [1.776, 0.573, 12.818], [1.143, 8.714, 18.657], [1.351, 2.67, 14.407], [0.145, 5.279, 14.931], [10.231, 3.333, 16.806], [8.856, 2.631, 14.331], [6.272, 8.724, 18.979], [8.208, 2.532, 19.382], [7.683, 2.173, 15.449], [7.228, 8.822, 15.964], [2.204, 4.436, 16.502], [8.824, 8.755, 11.796]]}, "structure_after_r2SCAN": {"cell_angstrom": [10.5, 10.5, 30.0], "elements": "O O O O Si O O Si Si Si O O Si O O O O Si Si O O O O O Si Si O Si O O O O O Si Si Si O Si Si Si Si O O O O O O Si O O O O O O O O O O Si Si Si O O Si O O Si O O O Si O O O O O Hf O O Hf O O O O Hf O O O O O O O Hf O Hf O Hf O O Hf O O Hf Hf Hf Hf O Hf Hf O O Hf O O Hf O O O O O O Hf Hf O Hf O O O O O Hf Hf Hf O O Hf O Hf O O Hf O O O O Tc O O O O O Ga Tc O Tc Ga Ga O O Ga O O O O O O O O Tc O O O", "tags": "1011010000011000100100010110010101111111100011011001010111101110100100012111122221221221111122111222111211122112121221212111211212122222122112221111111111111111111111111111", "positions_angstrom": [[1.804, 6.069, 10.261], [8.428, 9.501, 7.189], [1.179, 2.739, 9.396], [10.183, 6.54, 12.376], [6.46, 1.243, 5.712], [7.59, 6.52, 11.404], [7.334, 5.438, 5.429], [0.918, 10.482, 6.226], [5.293, 10.36, 7.957], [8.407, 6.592, 5.888], [3.147, 2.494, 5.795], [9.325, 5.308, 18.767], [7.584, 8.085, 11.051], [2.041, 4.934, 5.766], [6.105, 4.55, 7.679], [6.341, 0.931, 7.305], [5.035, 10.1, 9.546], [0.314, 2.493, 8.039], [7.405, 8.448, 7.884], [1.722, 10.092, 10.021], [0.814, 1.424, 6.949], [8.409, 8.034, 5.057], [5.873, 8.886, 7.496], [4.424, 5.16, 9.906], [0.693, 5.272, 6.633], [4.791, 9.037, 10.77], [7.505, 1.218, 10.104], [3.574, 0.929, 5.841], [9.287, 2.164, 8.432], [5.458, 2.838, 9.536], [3.861, 0.274, 7.316], [3.687, 9.715, 11.749], [2.281, 0.068, 5.328], [0.562, 9.48, 9.025], [2.286, 1.817, 13.119], [10.191, 8.179, 12.525], [3.802, 1.968, 13.56], [0.52, 6.443, 9.288], [9.066, 1.213, 9.744], [5.397, 2.203, 13.457], [2.086, 9.803, 11.592], [7.872, 6.982, 7.38], [10.147, 10.115, 5.278], [5.003, 0.852, 5.042], [6.173, 8.753, 11.562], [0.202, 7.995, 9.489], [0.218, 3.897, 7.298], [6.649, 2.52, 10.625], [1.994, 2.719, 11.822], [9.927, 5.966, 5.862], [1.153, 6.205, 7.861], [4.045, 7.622, 10.385], [7.592, 0.254, 5.052], [1.189, 8.542, 12.011], [3.555, 4.084, 7.806], [7.63, 3.745, 10.886], [3.049, 5.712, 12.251], [5.925, 1.967, 11.977], [0.634, 2.84, 10.928], [6.264, 4.364, 6.047], [3.429, 6.15, 10.708], [9.729, 10.317, 9.333], [9.723, 5.572, 9.521], [4.898, 4.13, 8.72], [9.952, 1.747, 11.025], [6.743, 2.852, 5.598], [3.355, 4.049, 6.18], [10.534, 4.206, 11.597], [0.94, 9.397, 7.43], [4.732, 4.597, 5.492], [8.635, 9.6, 5.58], [7.582, 8.426, 9.47], [5.438, 8.87, 22.56], [8.947, 0.434, 16.055], [1.527, 3.579, 20.486], [6.817, 3.76, 20.726], [10.52, 3.572, 19.138], [8.207, 0.124, 24.32], [2.909, 8.868, 22.354], [1.667, 1.87, 23.943], [8.207, 7.126, 24.332], [1.041, 1.82, 18.738], [8.207, 3.619, 24.326], [5.764, 3.624, 24.369], [7.973, 9.309, 17.079], [5.764, 7.118, 24.371], [5.443, 1.872, 22.555], [5.68, 3.818, 13.737], [9.247, 0.116, 20.776], [6.574, 5.364, 18.757], [4.024, 3.508, 20.665], [4.083, 7.117, 20.688], [6.912, 1.871, 23.949], [10.686, 8.87, 22.563], [5.233, 0.393, 18.709], [4.133, 5.297, 18.868], [7.724, 1.948, 20.286], [5.765, 0.123, 24.371], [8.158, 5.379, 22.371], [6.911, 8.87, 23.952], [6.052, 1.313, 14.64], [6.786, 7.177, 20.599], [10.649, 6.891, 18.829], [1.662, 5.371, 23.945], [2.625, 1.759, 20.148], [2.82, 8.859, 20.233], [1.304, 5.245, 18.62], [4.324, 7.12, 22.84], [6.907, 5.371, 23.952], [9.313, 3.643, 20.743], [6.143, 2.233, 18.91], [9.571, 7.122, 22.854], [9.436, 9.326, 18.552], [8.157, 8.872, 22.367], [9.371, 6.97, 15.155], [5.441, 5.372, 22.552], [11.019, 3.624, 24.374], [6.784, 0.049, 20.066], [2.96, 7.124, 24.318], [3.64, 9.858, 16.279], [10.687, 5.374, 22.559], [2.668, 5.306, 20.223], [8.01, 8.879, 20.266], [4.034, 0.162, 20.684], [4.327, 3.622, 22.837], [6.579, 0.242, 16.952], [3.689, 1.554, 18.506], [2.914, 1.873, 22.354], [10.22, 7.096, 16.816], [2.96, 3.617, 24.311], [5.391, 7.017, 19.087], [4.329, 0.121, 22.838], [9.575, 3.623, 22.852], [11.02, 0.122, 24.372], [10.69, 1.874, 22.56], [1.666, 8.868, 23.944], [9.365, 7.228, 20.508], [9.577, 0.122, 22.849], [2.96, 0.118, 24.308], [1.575, 7.161, 20.296], [7.941, 5.418, 20.27], [2.911, 5.377, 22.358], [11.018, 7.119, 24.376], [8.162, 1.876, 22.365], [4.562, 7.248, 16.942], [1.218, 3.853, 15.423], [2.346, 7.634, 15.428], [5.771, 5.06, 16.203], [1.478, -0.153, 20.132], [4.319, 8.944, 18.787], [10.083, 8.423, 14.083], [5.415, 3.889, 19.412], [3.178, 8.296, 16.737], [7.559, 2.832, 16.704], [6.275, 5.246, 14.65], [10.353, 0.421, 19.26], [1.215, 5.544, 12.235], [5.545, 6.614, 14.058], [8.022, 5.375, 14.585], [8.743, 5.176, 10.984], [1.706, 0.391, 12.738], [1.947, 8.256, 18.05], [1.355, 2.364, 14.39], [0.745, 5.159, 14.316], [10.555, 3.671, 16.656], [8.433, 2.299, 14.266], [6.96, 8.358, 18.441], [9.082, 1.917, 18.829], [7.673, 1.584, 15.607], [7.824, 7.988, 15.626], [2.698, 4.228, 16.075], [8.914, 8.787, 11.725]]}, "run_times": ["melt and quench of 2 cells with the learned potential PET-MAD, 64 runs (172 atoms): 3,094 to 6,171 s each on 4 vCPUs (AMD EPYC, Intel Xeon).", "r²SCAN relaxation, 128 runs (172 atoms): 133 to 1,219 s each on 16 vCPUs (AMD EPYC, Intel Xeon).", "HSE06 single point, 4 runs (172 atoms): 680 to 1,584 s each on 16 vCPUs (AMD EPYC, Intel Xeon)."]}